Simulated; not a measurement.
{"material": "amorphous SiO₂/largely crystalline HfO₂ with an oxide layer of 75% C and 25% Dy", "family": "dipole layers between amorphous silica and largely crystalline hafnia", "design": {"dopant": "Dy", "codopant": "C", "share": 75}, "added_cations_1e14_per_cm2": {"C": 5.44, "Dy": 1.81}, "method": "Learned potentials made this structure. NEP89 quenched the two films, and PET-MAD relaxed them, and then, with every mass set to 25 u, melted the middle of the stack at 5000 K, held it at 3200 K for 4.5 ps, cooled it to 1400 K in 9 ps and then to 100 K, and relaxed it. r²SCAN in our DFT code at 500 eV (PAW, Γ point, dipole correction) then relaxed it for up to 12 steps, towards 0.12 eV/Å. Atoms tagged 0 stayed where the potentials put them, and those tagged 2 moved as one body. The undoped stacks' and crystalline oxides' values were calculated beforehand in our DFT code, with the same PAW files. A threshold shift is the vacuum step of a blank, which is the same stack with a layer of HfO₂, less this stack's. The learned potential is poor for open 4f shells, so it melted Y in place of Dy, and only the DFT relaxation tells the two apart. There Dy is trivalent, with its 4f electrons held in the core, so their levels are left out of the gap. In trials with C alone, no chain of bonds joined the silica to the hafnia in 12 of 16 cells. The shift of such a cell is that of two separate faces with the oxide between them, and not of a bonded gate stack. About half of the carbon was free CO₂.", "check_against_measurements": "This method missed its check: for six elements, differences between mean shifts were 0.32 V off, where 0.25 was allowed and predicting no change gives 0.44. That supports a large change's direction, and not its size. The other quantities are unchecked. No measured shift was compared for C. Measured with Dy alone, in other stacks: about −0.25 V from a 1 nm cap, of which an unknown share reached the interface (Van Elshocht et al., Journal of Vacuum Science and Technology B 27, 209, 2009).", "limits": "There is no silicon channel, gate metal or fixed charge, and the layer was put at the interface by hand. The potentials have no explicit long-range electrostatics. PET-MAD's energies favour large dipoles more than r²SCAN's do, so it probably exaggerates differences between layers. The slab's free faces can set its gap. The melt's height is fixed by an assumed volume for each oxide, which the added thickness mostly repeats.", "note": "This is one small glass. Its step scatters from glass to glass by 0.6 to 1.2 V, depending on the layer, so only the mean of many is a prediction. A state's shares are as our DFT code divides it among the atoms, and another division would give other shares.", "caution": "Some of these results are doubtful; see the notes after them.", "zero_of_the_shifts": "The blank only adds HfO₂ to HfO₂, which should shift nothing, yet its vacuum step lies 0.26 ± 0.05 V from that of the stack with no layer, for an unknown cause. So the zero of these shifts is unsure by about that much, and those from the blank were mostly more negative than the measured ones.", "r2SCAN": {"vacuum_step_hafnia_less_silica_eV": 1.501, "slab_gap_eV": 2.801, "highest_filled_state_shares": {"O": 0.95, "Si": 0.0, "Hf": 0.05, "Dy": 0.0, "C": 0.0}, "lowest_empty_state_shares": {"O": 0.71, "Si": 0.29, "Hf": 0.0, "Dy": 0.0, "C": 0.0}, "threshold_shift_V": -2.508, "largest_force_left_eV_per_angstrom": 1.076, "dopants": {"C": {"effective_coordination_number": 2.3, "oxygen_bond_angstrom": 1.202, "share_of_its_oxygens_on_Si": 0.0, "share_of_its_oxygens_on_Hf": 0.36}, "Dy": {"effective_coordination_number": 5.31, "oxygen_bond_angstrom": 2.232, "share_of_its_oxygens_on_Si": 0.25, "share_of_its_oxygens_on_Hf": 0.5}}, "Si_O_Si_bridges": 46, "oxygens_on_one_Si": 3, "O_O_bonds": 0}, "structure_from_the_learned_potentials": {"cell_angstrom": [10.5, 10.5, 30.0], "elements": "O Si O Si O O O O O O Si O Si O O O O Si O Si O O O Si O O Si O O O O Si Si Si O O Si O Si O O O O O O O Si Si Si O Si O Si Si O Si O O O O Si O Si Si O O O O O O Si O O Hf O O Hf Hf Hf Hf O Hf O O Hf O Hf Hf Hf Hf O Hf O O O Hf O O Hf Hf O O O O O O O O O O O Hf Hf O O O O O Hf O Hf Hf O Hf Hf O O O Hf O O O O O O O Hf O O O O O O O Dy C C O O O C O O O O O O C O O C C O O O O Dy", "tags": "01110011101001001010010001100110000011100011000111010000011110111111101121121222211212222111122112211222212212121121222121121112222112111112121111111111111111111111111", "positions_angstrom": [[3.092, 1.121, 7.554], [0.641, 8.769, 11.726], [5.164, 5.84, 9.956], [5.945, 9.189, 10.85], [2.183, 6.984, 5.762], [3.866, 6.94, 7.803], [1.778, 2.295, 9.487], [0.734, 7.808, 10.407], [3.141, 1.148, 11.422], [9.058, 6.115, 8.472], [2.993, 10.135, 10.838], [5.565, 9.463, 7.395], [1.804, 0.98, 8.519], [0.349, 5.098, 9.825], [3.583, 2.873, 5.74], [0.832, 9.074, 6.401], [9.517, 1.607, 9.896], [8.568, 6.41, 6.961], [2.045, 10.204, 9.503], [7.041, 9.083, 7.957], [3.903, 4.361, 8.037], [10.455, 7.868, 12.891], [1.005, 6.893, 8.074], [4.42, 4.039, 6.522], [9.868, 6.897, 6.072], [5.849, 7.792, 11.649], [6.982, 1.424, 11.821], [9.535, 0.22, 5.393], [8.294, 2.97, 8.022], [0.676, 2.046, 11.872], [4.42, 9.542, 10.417], [8.001, 0.454, 5.926], [0.483, 0.132, 6.128], [3.167, 1.306, 5.948], [6.786, 10.088, 5.188], [8.024, 4.979, 6.339], [2.598, 5.306, 11.693], [9.164, 6.341, 11.224], [9.242, 5.39, 9.92], [7.524, 7.674, 7.203], [7.779, 2.079, 5.747], [0.487, 0.898, 7.574], [6.925, 8.979, 9.56], [9.418, 5.32, 13.6], [7.997, 10.326, 7.455], [5.934, 3.531, 6.729], [3.774, 6.914, 6.159], [8.273, 2.593, 9.573], [2.071, 2.324, 11.082], [2.191, 9.232, 11.938], [7.532, 3.424, 6.671], [3.907, 6.026, 12.25], [3.947, 5.738, 8.91], [5.308, 9.598, 5.798], [4.627, 8.132, 5.447], [0.841, 7.464, 6.55], [4.285, 0.281, 5.381], [6.958, 1.922, 10.237], [6.509, 10.367, 11.8], [10.23, 10.07, 11.465], [9.906, 1.147, 11.406], [4.343, 5.45, 5.694], [1.092, 6.509, 9.573], [5.41, 6.24, 11.56], [8.44, 4.052, 10.303], [1.2, 5.753, 12.284], [2.74, 3.728, 11.53], [2.638, 5.944, 9.996], [8.598, 1.488, 12.306], [1.712, 0.873, 5.316], [10.129, 6.282, 12.578], [6.324, 2.435, 12.834], [3.791, 3.087, 22.806], [9.352, 10.072, 20.661], [0.21, 3.062, 19.13], [8.992, 8.334, 24.76], [4.088, 10.098, 20.672], [10.289, 3.083, 24.388], [2.377, 8.335, 23.287], [5.041, 3.083, 24.39], [6.512, 10.083, 22.998], [6.703, 1.407, 19.323], [8.049, 10.239, 19.163], [9.041, 6.582, 22.802], [1.393, 1.425, 19.569], [8.992, 1.336, 24.76], [10.288, 6.582, 24.388], [10.29, 10.082, 24.389], [7.626, 1.333, 23.284], [1.389, 4.786, 19.584], [2.597, 8.507, 20.924], [4.086, 3.087, 20.667], [1.975, 1.897, 14.406], [9.041, 10.082, 22.803], [3.743, 8.336, 24.764], [6.627, 4.802, 19.589], [3.083, 0.341, 18.849], [3.742, 4.84, 24.764], [2.376, 4.836, 23.288], [4.103, 6.57, 20.636], [5.181, 4.824, 21.054], [0.933, 4.833, 24.81], [3.742, 1.336, 24.763], [8.992, 4.835, 24.761], [1.264, 6.585, 22.999], [4.045, 8.58, 17.293], [9.042, 3.083, 22.802], [6.185, 8.332, 24.808], [10.426, 4.796, 20.986], [6.514, 3.083, 22.999], [0.503, 10.088, 19.195], [5.04, 10.082, 24.389], [4.451, 0.178, 17.416], [7.947, 8.309, 21.146], [6.184, 1.333, 24.811], [7.892, 4.784, 21.191], [1.263, 3.083, 23.001], [1.263, 10.085, 23.0], [7.627, 4.833, 23.285], [7.91, 1.375, 21.148], [2.376, 1.334, 23.289], [9.28, 6.524, 20.66], [0.188, 6.449, 19.065], [7.626, 8.334, 23.285], [1.324, 8.121, 19.342], [2.68, 3.14, 19.206], [0.52, 4.651, 16.504], [3.791, 10.084, 22.805], [5.04, 6.582, 24.388], [6.512, 6.583, 22.998], [3.792, 6.586, 22.804], [7.94, 3.103, 19.155], [7.988, 6.365, 19.155], [0.934, 8.334, 24.812], [8.706, 8.629, 16.926], [2.644, 1.315, 21.175], [9.27, 3.041, 20.678], [10.396, 8.257, 20.801], [2.638, 4.803, 21.186], [0.934, 1.332, 24.812], [2.658, 6.466, 19.243], [6.184, 4.832, 24.81], [5.118, 8.329, 20.901], [5.212, 1.321, 20.827], [7.585, 4.11, 13.519], [4.864, 5.026, 15.31], [7.543, 1.215, 15.076], [6.018, 4.844, 15.241], [5.44, 6.398, 19.094], [5.432, 10.028, 19.055], [9.868, 4.708, 16.391], [1.802, 8.35, 17.216], [3.731, 5.188, 15.379], [2.89, 9.938, 16.046], [10.432, 1.33, 20.984], [9.666, 0.211, 16.58], [6.09, 1.211, 17.323], [9.192, 9.674, 16.78], [5.447, 3.175, 19.136], [6.449, 5.343, 12.312], [2.865, 8.896, 16.815], [2.788, 1.926, 15.215], [3.635, 2.005, 16.02], [7.929, 2.309, 15.213], [7.21, 0.13, 14.888], [8.715, 4.75, 16.267], [6.735, 8.241, 19.35]]}, "structure_after_r2SCAN": {"cell_angstrom": [10.5, 10.5, 30.0], "elements": "O Si O Si O O O O O O Si O Si O O O O Si O Si O O O Si O O Si O O O O Si Si Si O O Si O Si O O O O O O O Si Si Si O Si O Si Si O Si O O O O Si O Si Si O O O O O O Si O O Hf O O Hf Hf Hf Hf O Hf O O Hf O Hf Hf Hf Hf O Hf O O O Hf O O Hf Hf O O O O O O O O O O O Hf Hf O O O O O Hf O Hf Hf O Hf Hf O O O Hf O O O O O O O Hf O O O O O O O Dy C C O O O C O O O O O O C O O C C O O O O Dy", "tags": "01110011101001001010010001100110000011100011000111010000011110111111101121121222211212222111122112211222212212121121222121121112222112111112121111111111111111111111111", "positions_angstrom": [[3.092, 1.121, 7.554], [0.653, 8.731, 11.717], [5.155, 5.85, 9.951], [5.924, 9.179, 10.85], [2.183, 6.984, 5.762], [3.866, 6.94, 7.803], [1.789, 2.291, 9.48], [0.794, 7.774, 10.401], [3.173, 1.12, 11.38], [9.058, 6.115, 8.472], [2.996, 10.104, 10.819], [5.565, 9.463, 7.395], [1.804, 0.98, 8.519], [0.335, 5.064, 9.791], [3.583, 2.873, 5.74], [0.832, 9.074, 6.401], [9.535, 1.614, 9.882], [8.568, 6.41, 6.961], [2.043, 10.196, 9.481], [7.041, 9.083, 7.957], [3.903, 4.361, 8.037], [10.478, 7.827, 12.879], [1.005, 6.893, 8.074], [4.42, 4.039, 6.522], [9.868, 6.897, 6.072], [5.836, 7.78, 11.636], [6.987, 1.404, 11.868], [9.535, 0.22, 5.393], [8.294, 2.97, 8.022], [0.693, 1.951, 11.852], [4.4, 9.484, 10.365], [8.001, 0.454, 5.926], [0.483, 0.132, 6.128], [3.167, 1.306, 5.948], [6.786, 10.088, 5.188], [8.024, 4.979, 6.339], [2.568, 5.27, 11.695], [9.18, 6.372, 11.178], [9.234, 5.378, 9.916], [7.524, 7.674, 7.203], [7.779, 2.079, 5.747], [0.487, 0.898, 7.574], [6.918, 8.976, 9.553], [9.306, 5.31, 13.554], [7.997, 10.326, 7.455], [5.934, 3.531, 6.729], [3.774, 6.914, 6.159], [8.268, 2.579, 9.585], [2.08, 2.282, 11.082], [2.195, 9.217, 11.928], [7.532, 3.424, 6.671], [3.855, 6.035, 12.224], [3.947, 5.738, 8.91], [5.308, 9.598, 5.798], [4.627, 8.132, 5.447], [0.841, 7.464, 6.55], [4.285, 0.281, 5.381], [6.977, 1.896, 10.256], [6.432, 10.372, 11.785], [10.243, 10.008, 11.377], [9.898, 1.084, 11.382], [4.343, 5.45, 5.694], [1.09, 6.47, 9.567], [5.388, 6.229, 11.582], [8.428, 4.052, 10.279], [1.154, 5.682, 12.26], [2.732, 3.695, 11.528], [2.625, 5.884, 9.968], [8.598, 1.366, 12.274], [1.712, 0.873, 5.316], [10.086, 6.25, 12.57], [6.333, 2.461, 12.815], [4.51, 3.021, 22.142], [10.057, 9.997, 19.988], [0.921, 3.004, 18.474], [9.71, 8.268, 24.097], [4.786, 10.018, 20.004], [11.007, 3.016, 23.725], [3.096, 8.269, 22.624], [5.759, 3.017, 23.727], [7.23, 10.017, 22.335], [7.433, 1.346, 18.785], [8.728, 10.186, 18.482], [9.759, 6.516, 22.139], [2.079, 1.356, 18.914], [9.71, 1.27, 24.097], [11.007, 6.516, 23.725], [11.008, 10.016, 23.726], [8.344, 1.267, 22.621], [2.092, 4.733, 18.94], [3.315, 8.45, 20.25], [4.78, 3.026, 20.021], [2.235, 2.064, 14.238], [9.759, 10.016, 22.14], [4.461, 8.27, 24.1], [7.317, 4.743, 18.921], [3.754, 0.203, 18.16], [4.46, 4.773, 24.101], [3.094, 4.77, 22.625], [4.808, 6.513, 19.971], [5.894, 4.776, 20.385], [1.651, 4.767, 24.147], [4.46, 1.27, 24.1], [9.71, 4.768, 24.098], [1.982, 6.519, 22.336], [4.598, 8.475, 16.491], [9.76, 3.017, 22.139], [6.904, 8.266, 24.145], [11.145, 4.736, 20.336], [7.232, 3.016, 22.336], [1.17, 10.032, 18.523], [5.758, 10.016, 23.726], [5.068, 0.019, 16.698], [8.667, 8.251, 20.453], [6.903, 1.266, 24.148], [8.608, 4.722, 20.51], [1.981, 3.017, 22.338], [1.982, 10.019, 22.337], [8.345, 4.767, 22.622], [8.606, 1.317, 20.474], [3.094, 1.268, 22.626], [9.985, 6.473, 20.011], [0.896, 6.405, 18.443], [8.344, 8.267, 22.622], [2.011, 8.067, 18.687], [3.39, 3.07, 18.544], [0.076, 4.888, 16.282], [4.51, 10.018, 22.142], [5.758, 6.516, 23.725], [7.23, 6.516, 22.335], [4.51, 6.52, 22.141], [8.648, 3.025, 18.494], [8.701, 6.306, 18.488], [1.652, 8.267, 24.149], [9.633, 8.447, 16.213], [3.357, 1.24, 20.49], [9.992, 3.004, 20.02], [11.121, 8.208, 20.161], [3.367, 4.739, 20.51], [1.652, 1.266, 24.149], [3.361, 6.417, 18.578], [6.903, 4.766, 24.147], [5.847, 8.288, 20.187], [5.919, 1.211, 20.18], [7.445, 4.096, 13.717], [4.519, 5.084, 15.595], [7.304, 1.348, 15.439], [5.64, 4.891, 15.308], [6.126, 6.335, 18.408], [6.136, 9.982, 18.263], [9.44, 4.98, 16.167], [2.35, 8.294, 16.511], [3.399, 5.246, 15.822], [3.414, 9.938, 15.396], [11.127, 1.269, 20.319], [10.428, 0.038, 15.605], [6.64, 1.345, 16.63], [10.042, 9.498, 15.933], [6.156, 3.084, 18.526], [6.398, 5.325, 12.332], [3.399, 8.852, 16.098], [3.169, 1.982, 14.909], [4.121, 1.978, 15.592], [7.829, 2.452, 15.13], [7.181, 0.288, 14.786], [8.275, 5.045, 16.036], [7.446, 8.175, 18.666]]}, "notes_on_the_results": {"known_limit": "Where our DFT code holds a lanthanide's 4f shell in the core, it uses pslibrary's PAW files with an added f projector. That projector was set by agreement with VASP, so a repeat in VASP isn't wholly independent. "}, "run_times": ["melt and quench of 2 cells with the learned potential PET-MAD, 64 runs (167 atoms): 2,157 to 5,094 s each on 4 vCPUs (AMD EPYC, Intel Xeon).", "r²SCAN relaxation in our DFT code, 122 runs (167 atoms): 182 to 1,385 s each on 16 vCPUs (AMD EPYC, Intel Xeon).", "HSE06 single point in our DFT code, 4 runs (167 atoms): 470 to 719 s each on 16 vCPUs (AMD EPYC).", "r²SCAN relaxation in our DFT code (167 atoms): 643 s on 16 vCPUs (AMD EPYC)."]}